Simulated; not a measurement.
{"formula": "Y(HSO4)3·H2O", "space_group": "P-1", "property": "a calculation that gave no result", "of": {"calculation": "Bader's analysis"}, "method": {"name": "Bader's analysis, for the crystal as relaxed in r²SCAN", "program": "dft"}, "notes": ["The remaining notes are on the crystal's structure and ground state.", "The gap in r²SCAN is typically 20 to 30% too narrow, by our tests."], "structure": {"cell": {"a": 6.814, "b": 7.943, "c": 9.605, "alpha": 81.01, "beta": 77.44, "gamma": 77.7}, "sites": [["Y", "2i", 0.1342, 0.1831, 0.1959], ["H", "2i", 0.0575, 0.2602, 0.6933], ["H", "2i", 0.2127, 0.4388, 0.3638], ["H", "2i", 0.4047, 0.2917, 0.3695], ["H", "2i", 0.428, 0.6346, 0.1168], ["H", "2i", 0.5023, 0.6435, 0.3939], ["S", "2i", 0.1969, 0.3848, 0.8175], ["S", "2i", 0.2148, 0.7983, 0.4525], ["S", "2i", 0.305, 0.8307, 0.9623], ["O", "2i", 0.0534, 0.5336, 0.7681], ["O", "2i", 0.1063, 0.8557, 0.5889], ["O", "2i", 0.1172, 0.6806, 0.3988], ["O", "2i", 0.1574, 0.3388, 0.9717], ["O", "2i", 0.175, 0.2294, 0.7461], ["O", "2i", 0.1874, 0.8134, 0.8579], ["O", "2i", 0.1947, 0.9573, 0.06], ["O", "2i", 0.2673, 0.9399, 0.3441], ["O", "2i", 0.2751, 0.3233, 0.3378], ["O", "2i", 0.3275, 0.6489, 0.0526], ["O", "2i", 0.4113, 0.4051, 0.7663], ["O", "2i", 0.422, 0.6879, 0.4863], ["O", "2i", 0.4912, 0.1376, 0.1041]], "relaxed_in": "r²SCAN", "starting_structure": "a calculated one from the Materials Project"}, "ground_state": {"method": "r²SCAN", "program": "dft", "energy_above_hull_meV_per_atom": 0, "magnetic_order": "none"}, "notes_on_the_results": {"notes": ["The DFT code has no result, since this run didn't finish."]}, "run_times": {"this_calculation": ["r²SCAN single point with Bader charges, stopped by an error, 3 runs (44 atoms, 90 k-points): 5.1 to 6.5 min each on 16 vCPUs (AMD EPYC), summing to 17 min."]}}